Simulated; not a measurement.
{"formula": "CoIrZnAl", "space_group": "F-43m", "property": "plasma frequency and Fermi velocity", "method": {"name": "r²SCAN", "program": "The DFT code and BoltzTraP2 26.3.1", "known_error": "In our tests on 28 metals, its plasma frequencies missed the measured ones by 13% in the median and were mostly too high, most of all in the magnets Fe and FeSn, at 1.7 and 2.6 times the measured."}, "notes": ["BoltzTraP2 interpolated the bands from 213 irreducible k-points. The sums over the Fermi surface are at 300 K, without spin–orbit coupling, averaged over magnetic domains. The plasma frequency is Drude's, unscreened. All electrons are taken to have one mean free path λ, which isn't calculated. Correlations that make electrons heavier are left out.", "These are the figures of the magnetic order that is given, and can change much with that order.", "The remaining notes are on the crystal's structure and ground state.", "r²SCAN puts the magnetic metals Cr, Fe and Co too low in energy beside many of their compounds, so one that has been made can seem unstable, most of all where that element is among its competing phases."], "caution": "The crystal's structure or ground state is in some doubt; see the notes after the results.", "values": {"plasma_frequency_eV": 5.11, "rms_fermi_velocity_1e5_m_per_s": 7.49, "resistivity_times_mean_free_path_1e-16_ohm_m2": 14.3}, "structure": {"cell": {"a": 5.894}, "sites": [["Co", "4a", 0, 0, 0], ["Ir", "4b", 0.5, 0.5, 0.5], ["Zn", "4c", 0.25, 0.25, 0.25], ["Al", "4d", 0.75, 0.75, 0.75]], "relaxed_in": "r²SCAN", "starting_structure": "a calculated one from the Open Quantum Materials Database"}, "ground_state": {"method": "r²SCAN", "program": "dft", "energy_above_hull_meV_per_atom": 75, "magnetic_order": "antiferromagnetic"}, "notes_on_the_results": {"notes": ["On their own k-mesh, these sums have 0.23 states per eV and atom at the Fermi level.", "The remaining notes are on the crystal's structure and ground state.", "Only some starts reach its moments, and DFT often gives such a metal moments that the real one lacks, so this one's may not be real."]}, "run_times": {"this_property": ["r²SCAN single point with band energies, 3 runs (8 atoms, 864 k-points, spin-polarised): from 14 s (bands at 98 k-points) to 25 s (bands at 320 k-points) on 16 vCPUs (AMD EPYC), summing to 56 s.", "BoltzTraP2, band interpolation and Boltzmann transport, 2 runs (8 atoms, 8 bands): 11 s (98 irreducible k-points) and 11 s (213 irreducible k-points) on 4 vCPUs (Intel Xeon).", "Together these used 16 vCPU-minutes."]}}